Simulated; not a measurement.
{"formula": "CsGaSn2F8", "space_group": "P-1", "property": "orbital make-up of the electronic states", "method": {"name": "r²SCAN, with Löwdin's projections of the states", "program": "our DFT code", "known_error": "In our tests on 61 crystals, our DFT code and VASP agreed within 0.05 eV on a centre and 1 point on a share nine times in ten, but another choice of orbitals often changes a share by 10 to 60% of itself, and typically moves a centre by 0.1 eV, or by 0.3 for an early metal's d and 0.7 for a metal's p."}, "notes": ["Our DFT code projects the states on free atoms' orbitals, made orthogonal by Löwdin's method, and our own script averages over energy, so counts and shares are approximate.", "A shell's centre is the mean energy of the middle 80% of its filled states, over all its element's atoms, and its marks are the means around their 10% and 90% points. Its count includes its share of the bonds, so a formally empty shell has one too.", "What a shell has below the lowest energy that is counted, as in the 2s bands of N, O and F, is left out, so its count can be short.", "Energies are from the valence-band top, and states are counted down to −12 eV, or −17 for Cs 5p, Ga 4s and Sn 5s. A shell may have gaps between its marks, so its centre is a mean and needn't be a level. Weight in a distant band can pull a mark far out, and the centre too.", "The shares of the highest filled and the lowest empty state are means over any states that are degenerate with them. Those within 0.3 eV can differ, since a flatter band nearby can outweigh that state.", "The rest of the states lies in shells that aren't named, such as most elements' outer s, or in no orbital, as between the atoms. Most metals' empty p shells aren't projected on, so their neighbours' counts and shares take in part of that weight.", "The empty d shell of Cs isn't projected on, so the other atoms' shares take in part of that weight.", "These states are calculated without spin–orbit coupling, which would split Cs 5p and Sn 5p.", "The remaining notes are on the crystal's structure and ground state.", "The gap of a halide in r²SCAN is typically 25 to 35% too narrow, by our tests."], "caution": "The crystal's structure or ground state is in some doubt; see the notes after the results.", "structure": {"cell": {"a": 5.413, "b": 5.116, "c": 8.002, "alpha": 86.31, "beta": 90.89, "gamma": 83.7}, "sites": [["Cs", "1a", 0, 0, 0], ["Ga", "1b", 0, 0, 0.5], ["Sn", "2i", 0.4481, 0.4897, 0.299], ["F", "2i", 0.0759, 0.7094, 0.3683], ["F", "2i", 0.2527, 0.17, 0.3825], ["F", "2i", 0.2383, 0.8638, 0.6684], ["F", "2i", 0.2898, 0.4261, 0.0783]], "relaxed_in": "r²SCAN", "starting_structure": "a calculated one from the Alexandria database"}, "values": {"filled_shells": {"Cs 5p": {"electrons_per_atom": 5.9, "centre_eV": -6.63, "lower_mark_eV": -6.8, "upper_mark_eV": -5.1}, "Ga 4s": {"electrons_per_atom": 0.4, "centre_eV": -7.63, "lower_mark_eV": -8.4, "upper_mark_eV": -5.7}, "Ga 4p": {"electrons_per_atom": 0.6, "centre_eV": -5.44, "lower_mark_eV": -6.9, "upper_mark_eV": -3.3}, "Sn 5s": {"electrons_per_atom": 1.6, "centre_eV": -3.47, "lower_mark_eV": -7.7, "upper_mark_eV": -0.2}, "Sn 5p": {"electrons_per_atom": 0.9, "centre_eV": -3.56, "lower_mark_eV": -6.2, "upper_mark_eV": -0.3}, "F 2p": {"electrons_per_atom": 5.6, "centre_eV": -3.99, "lower_mark_eV": -6.3, "upper_mark_eV": -2.9}}, "shares_within_0.3_eV_of_the_valence_band_top_percent": {"Sn 5s": 51, "F 2p": 31, "Sn 5p": 15, "Ga 4p": 1, "the rest": 2}, "shares_within_0.3_eV_of_the_conduction_band_bottom_percent": {"Sn 5p": 69, "F 2p": 10, "Sn 5s": 2, "Ga 4s": 1, "the rest": 18}, "shares_of_the_highest_filled_state_percent": {"Sn 5s": 51, "F 2p": 32, "Sn 5p": 15, "the rest": 2}, "shares_of_the_lowest_empty_state_percent": {"Sn 5p": 62, "F 2p": 10, "Sn 5s": 1, "the rest": 27}}, "ground_state": {"method": "r²SCAN", "program": "our DFT code", "energy_above_hull_meV_per_atom": 53, "magnetic_order": "none"}, "notes_on_the_results": {"notes": ["The highest energy at which Cs 5p holds most of the states is −6.48 eV, with no empty range between that and the next filled states.", "The remaining notes are on the crystal's structure and ground state.", "The crystal's relaxation moved far from the starting structure.", "Started from a learned potential's guess instead, DFT relaxes the crystal into another form, with space group P-1 and 18.58 Å³ per atom, which is 37 meV per atom lower, and which the energy above the hull doesn't count."]}, "run_times": {"this_property": ["Our DFT code, r²SCAN single point with density of states (12 atoms, 100 k-points, 847-point k-mesh for the density of states): 48 s on 16 vCPUs (Intel Xeon)."]}}